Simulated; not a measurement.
{"reaction": "GaMe3(NMe3) → GaMe3 + NMe3", "what": "Loss of NMe3 from trimethyl(trimethylamine)gallium as a neutral molecule, in the gas", "ligands": {"Me": "methyl", "NMe3": "trimethylamine"}, "about": "Each species is calculated as one uncharged molecule in vacuum, in its lowest form found, whatever its form in a real solid, liquid or vapour. Molecules are chosen to fill series, and some have never been made.", "series": ["Loss of NMe3 from MMe3(NMe3) as a neutral molecule, in the gas", "Loss of L from GaMe3L as a neutral molecule, in the gas", "Loss of NMe3 from Ga(NMe3)Z3 as a neutral molecule, in the gas"], "method": {"program": "The DFT code, in Gaussian basis sets, with all electrons and scalar relativity (X2C).", "structures": "Shapes, conformers and spins were searched with the learned potential OrbMol-v2. The lowest few of each spin were then relaxed in PBE0-D3(BJ), which also gave the harmonic vibrations. That used x2c-TZVPPall on C and H, and the energies' basis on other atoms.", "energies": "Single points on those structures, each with a search for lower electronic states, in x2c-TZVPPall (quadruple zeta from K on) with added diffuse functions, and with no counterpoise correction. Open shells are unrestricted, and so is a singlet where that lowers it. Each species has the spin that is lowest in ωB97M-V, which is the main method. ωB97M(2) is a double hybrid.", "CCSD(T)": "On restricted Hartree–Fock orbitals, in x2c-TZVPPall, plus MP2's change on going to x2c-QZVPPall with added diffuse functions. Hf to Hg instead have cc-pwCVTZ-PP and cc-pwCVQZ-PP, with core potentials. The valence is correlated, with any shells just under it, and the rest is frozen. It isn't extrapolated to a complete basis.", "thermal_terms": "An ideal gas at 1 bar, of rigid rotors with PBE0-D3(BJ)'s unscaled harmonic vibrations. The entropy of modes under about 100 cm⁻¹ is damped by Grimme's formula. Only one conformer counts, so entropies and free energies of floppy molecules are rough. All the methods share these terms, and the spin–orbit shift.", "charges_and_bond_orders": "Intrinsic charges and spin populations come from the DFT code's own form of intrinsic atomic orbitals, and bond orders are Wiberg–Mayer indices in similar orbitals.", "spin_orbit_coupling": "Only degenerate radicals' first-order lowering is counted, from their PBE0 orbitals, or for a free atom from the DFT code's built-in PBE atom."}, "check_against_measurements": "On 25 measured binding enthalpies of neutral ligands (mostly CO on transition metals, and amines and ethers on group 13), ωB97M-V is off by a mean of 13 kJ/mol (12%), and misses the marks that were set beforehand. Its changes between like molecules are 52% off, and 23 of the 27 clear ones have the right sign. The other methods' mean errors are PBE0-D3(BJ) 14% (a miss), r²SCAN-D4 17% (a miss), ωB97M(2) 27% (a miss), CCSD(T) 9.9% on 18. CCSD(T)'s leaves out 2 cases with a free Cu atom or opposed spins, withheld by a rule made after this check showed that such values can be far off.", "check_of_the_search": "Of 139 random reactions that were searched again, with 2.5 times the effort and other random starts, 0 of 263 species and 2 of 32 saddles came out over 4 kJ/mol lower. The largest fall in a barrier was 41 kJ/mol (13%). The reaction enthalpies moved by a mean of 0.1 kJ/mol (0.04%). That leaves out 1 whose repeat hadn't ended.", "products_less_reactants": {"enthalpy_at_298_K_kJ_per_mol": {"ωB97M-V": 86.7, "PBE0-D3(BJ)": 81.0, "r²SCAN-D4": 85.5, "ωB97M(2)": 89.9, "CCSD(T)": 93.6}, "agreement": "The 5 values agree on its sign. They span 13 kJ/mol, or 14% of ωB97M-V's.", "its_parts_kJ_per_mol": {"ωB97M-V electronic energy": 95.3, "spin–orbit shift": 0.0, "PBE0-D3(BJ) zero-point energy": -10.5, "heating to 298 K": 1.8}, "PBE0-D3(BJ)_entropy_at_298_K_J_per_mol_K": 176, "ωB97M-V_Gibbs_energy_at_1_bar_kJ_per_mol": {"298 K": 34, "500 K": 0, "700 K": -32}, "D3(BJ)_dispersion's_part_of_PBE0's_value_kJ_per_mol": 23.2}, "the_broken_bond_in_PBE0-D3(BJ)": {"ligand": "NMe3", "distances_Å": {"Ga–N": 2.201}, "bond_order": 0.37, "relaxed_force_constant_N_per_m": 68, "ligand's_intrinsic_charge_e": 0.26, "ligand's_Bader_charge_e": 0.1, "electronic_energy_to_part_the_unrelaxed_fragments_kJ_per_mol": 112, "their_relaxation_afterwards_kJ_per_mol": {"the rest": -20, "the ligand": -2}}, "ceilings_on_the_rate": {"method": "A rough ceiling, as no path was searched: the equilibrium constant, times the rate at which the two products would rejoin if every collision of hard spheres 5 Å across did so, and at most kT/h. A barrier to rejoining, a change of spin or the need to line up makes the real rate lower, perhaps by powers of ten. It's the forward rate alone, in the high-pressure limit, so a small molecule at a reactor's pressure can be far slower, and a surface far faster. The rates aren't checked against measurements, and an error of 10 kJ/mol changes one 8-fold at 300 °C. The methods share their entropies, whose error can be tenfold too, and isn't in the spread.", "200 °C": {"log10_of_the_rate_per_s": {"ωB97M-V": 9.3, "PBE0-D3(BJ)": 9.9, "r²SCAN-D4": 9.4, "ωB97M(2)": 8.9, "CCSD(T)": 8.5}, "spread_across_methods_in_powers_of_ten": 1.4, "in_ωB97M-V": {"set_by": "the products' parting", "ΔH_kJ_per_mol": 84, "log10_of_the_prefactor_of_exp(−ΔH/RT)_per_s": 18.6}}, "300 °C": {"log10_of_the_rate_per_s": {"ωB97M-V": 10.8, "PBE0-D3(BJ)": 11.3, "r²SCAN-D4": 10.9, "ωB97M(2)": 10.5, "CCSD(T)": 10.2}, "spread_across_methods_in_powers_of_ten": 1.1, "in_ωB97M-V": {"set_by": "the products' parting", "ΔH_kJ_per_mol": 83, "log10_of_the_prefactor_of_exp(−ΔH/RT)_per_s": 18.3}}, "400 °C": {"log10_of_the_rate_per_s": {"ωB97M-V": 11.9, "PBE0-D3(BJ)": 12.3, "r²SCAN-D4": 11.9, "ωB97M(2)": 11.6, "CCSD(T)": 11.3}, "spread_across_methods_in_powers_of_ten": 1.0, "in_ωB97M-V": {"set_by": "the products' parting", "ΔH_kJ_per_mol": 81, "log10_of_the_prefactor_of_exp(−ΔH/RT)_per_s": 18.2}}}, "species": [{"species": "GaMe3(NMe3)", "name": "trimethyl(trimethylamine)gallium", "formula": "C6H18GaN", "spin": "singlet", "starts_relaxed": {"by the learned potential": 40, "by DFT, until clearly higher": 1}, "in_PBE0-D3(BJ)": {"bonds_to_the_centre": [{"ligand": "Me", "count": 3, "distances_Å": {"Ga–C": 1.986}, "bond_order": 0.84, "relaxed_force_constant_N_per_m": 210, "ligand's_intrinsic_charge_e": -0.35}, {"ligand": "NMe3", "count": 1, "distances_Å": {"Ga–N": 2.201}, "bond_order": 0.37, "relaxed_force_constant_N_per_m": 68, "ligand's_intrinsic_charge_e": 0.26}], "angles_degrees": {"C–Ga–C": [117], "C–Ga–N": [100]}, "centre's_charge_e": {"intrinsic": 0.81, "Bader": 1.37}, "dipole_moment_D": 4.01, "highest_filled_level_eV": -6.73, "orbital_gap_eV": 6.34, "zero_point_energy_kJ_per_mol": 605.5, "entropy_at_298_K_J_per_mol_K": 474, "strongest_harmonic_infrared_bands_[cm⁻¹,km/mol]": [[555, 80], [733, 103], [753, 80], [3018, 161], [3118, 108]], "atoms_Å": "Ga 0.000 0.000 0.000; C 0.443 -1.783 -0.755; H -0.470 -2.383 -0.808; H 0.840 -1.730 -1.773; H 1.156 -2.337 -0.140; C -1.279 1.120 -1.028; H -1.188 2.186 -0.805; H -2.299 0.831 -0.760; H -1.181 0.988 -2.108; C -0.066 0.144 1.980; H -0.304 1.154 2.322; H -0.850 -0.517 2.359; H 0.865 -0.168 2.462; C 2.998 0.252 0.031; N 1.876 1.076 -0.409; C 1.970 1.328 -1.844; C 1.863 2.339 0.323; H 2.998 -0.686 -0.521; H 2.893 0.032 1.093; H 3.951 0.768 -0.135; H 2.908 1.843 -2.090; H 1.931 0.382 -2.383; H 1.130 1.944 -2.160; H 1.794 2.139 1.391; H 2.774 2.917 0.122; H 0.996 2.926 0.022"}}, {"species": "GaMe3", "name": "trimethylgallium (TMGa)", "formula": "C3H9Ga", "spin": "singlet", "starts_relaxed": {"by the learned potential": 16, "by DFT, until clearly higher": 1}, "in_PBE0-D3(BJ)": {"bonds_to_the_centre": [{"ligand": "Me", "count": 3, "distances_Å": {"Ga–C": 1.963}, "bond_order": 0.87, "relaxed_force_constant_N_per_m": 228, "ligand's_intrinsic_charge_e": -0.32}], "angles_degrees": {"C–Ga–C": [119, 120, 121]}, "centre's_charge_e": {"intrinsic": 0.96, "Bader": 1.32}, "dipole_moment_D": 0.02, "highest_filled_level_eV": -7.41, "orbital_gap_eV": 6.9, "zero_point_energy_kJ_per_mol": 279.1, "entropy_at_298_K_J_per_mol_K": 363, "strongest_harmonic_infrared_bands_[cm⁻¹,km/mol]": [[578, 88], [742, 48], [769, 67], [778, 57], [1222, 43]], "atoms_Å": "Ga 0.000 0.000 0.000; C -1.648 0.258 -1.034; H -2.503 -0.160 -0.495; H -1.580 -0.283 -1.982; H -1.853 1.307 -1.251; C 1.175 1.512 0.440; H 2.030 1.514 -0.244; H 1.577 1.424 1.451; H 0.670 2.474 0.342; C 0.517 -1.806 0.576; H 0.737 -1.819 1.646; H -0.250 -2.553 0.368; H 1.435 -2.108 0.063"}}, {"species": "NMe3", "name": "trimethylamine", "formula": "C3H9N", "smiles": "CN(C)C", "spin": "singlet"}], "run_times": ["search over shapes, conformers and spins, with the learned potential OrbMol-v2, 3 runs (13 to 26 atoms): 18 to 130 s each on 4 vCPUs (AMD EPYC, Intel Xeon).", "PBE0-D3(BJ) relaxations and vibrations, in the DFT code (26 atoms): 160 s on 8 vCPUs (AMD EPYC).", "single points in four functionals, with PBE0's charges and bond orders, in the DFT code (26 atoms): 170 s on 8 vCPUs (AMD EPYC).", "PBE0-D3(BJ) relaxations and vibrations, in the DFT code, 2 runs (13 atoms): 19 to 44 s each on 4 vCPUs (AMD EPYC).", "single points in four functionals, with PBE0's charges and bond orders, in the DFT code, 2 runs (13 atoms): 40 to 55 s each on 4 vCPUs (AMD EPYC).", "CCSD(T) in a triple-zeta basis, and MP2 in a quadruple-zeta one, in the DFT code (26 atoms): 22 s on one H200.", "CCSD(T) in a triple-zeta basis, and MP2 in a quadruple-zeta one, in the DFT code (13 atoms): 19 s on 16 vCPUs (AMD EPYC).", "CCSD(T) in a triple-zeta basis, and MP2 in a quadruple-zeta one, in the DFT code (13 atoms): 22 s on 8 vCPUs (AMD EPYC).", "PBE0-D3(BJ) single points of the two unrelaxed fragments, in the DFT code (13 atoms): 8 s on 8 vCPUs (AMD EPYC)."]}